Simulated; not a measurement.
{"formula": "Na2H4Te2O7", "space_group": "P-1", "property": "dielectric response", "method": {"name": "r²SCAN perturbation theory, at 0 K", "program": "dft"}, "notes": ["Harmonic stretches of bonds to H lie several per cent above the real ones.", "Any group that turns in the real crystal, and would add to the static permittivity, is held here in one orientation.", "The indices and the reflectance, at normal incidence, hold well below the gap and above the vibrations, and the polarisability is by Clausius and Mossotti's relation. A single permittivity is a mean over directions, and the single index and the reflectance follow from the mean electronic permittivity. The principal indices are listed lowest first, and the birefringence is their spread.", "Tensors have x along a and y in the plane of a and b, and a Born tensor is that of the atom at its site's listed position, with a row for each direction of the field. An element's sites are numbered in the structure's order.", "The listed frequencies are harmonic, at Γ and transverse, with each degenerate set given once. Stability away from Γ wasn't calculated.", "The values leave out spin–orbit coupling.", "The remaining notes are on the crystal's structure and ground state.", "The gap in r²SCAN is typically 20 to 30% too narrow, by our tests."], "values": {"static_permittivity": 9.97, "electronic_permittivity": 2.95, "ionic_permittivity": 7.03, "refractive_index": 1.72, "principal_refractive_indices": [1.596, 1.653, 1.887], "birefringence": 0.291, "reflectance_below_the_gap": 0.07, "electronic_polarisability_Å3_per_formula_unit": 18.3, "static_permittivity_tensor": [[8.19, -0.48, 5.23], [-0.48, 5.06, -0.52], [5.23, -0.52, 16.7]], "electronic_permittivity_tensor": [[2.82, -0.05, 0.28], [-0.05, 2.56, 0.03], [0.28, 0.03, 3.46]], "born_charges_e": [{"site": "Na1", "mean": 1.13, "tensor": [[1.28, -0.02, 0.02], [-0.06, 1.06, 0], [-0.05, -0.01, 1.06]]}, {"site": "Na2", "mean": 1.1, "tensor": [[1.24, -0.03, -0.06], [-0.06, 1.04, -0.09], [-0.1, -0.02, 1.03]]}, {"site": "H1", "mean": 0.68, "tensor": [[0.37, 0.06, 0.08], [0.17, 0.69, 0.58], [0.24, 0.43, 0.99]]}, {"site": "H2", "mean": 0.58, "tensor": [[0.47, 0.25, -0.01], [0.51, 1.04, -0.15], [0.02, -0.04, 0.23]]}, {"site": "H3", "mean": 0.57, "tensor": [[0.5, 0.28, -0.01], [0.51, 0.92, -0.1], [-0.01, -0.02, 0.27]]}, {"site": "H4", "mean": 0.62, "tensor": [[0.37, 0.06, 0.11], [0.17, 0.59, 0.5], [0.26, 0.34, 0.89]]}, {"site": "Te1", "mean": 3.44, "tensor": [[3.63, 0.01, 1.15], [-0.34, 1.89, 0.25], [1.62, 0.79, 4.8]]}, {"site": "Te2", "mean": 3.27, "tensor": [[2.56, -0.72, 0.93], [-0.43, 1.94, -0.39], [0.26, -0.79, 5.31]]}, {"site": "O1", "mean": -1.64, "tensor": [[-1.45, 0.34, 0.17], [-0.04, -1.92, -0.22], [0.1, -0.71, -1.56]]}, {"site": "O2", "mean": -1.21, "tensor": [[-1.0, -0.17, -0.07], [-0.33, -1.49, -0.26], [-0.13, -0.24, -1.15]]}, {"site": "O3", "mean": -1.82, "tensor": [[-1.51, -0.04, -0.56], [-0.05, -0.7, -0.15], [-0.39, 0.42, -3.26]]}, {"site": "O4", "mean": -1.77, "tensor": [[-1.6, -0.03, -0.24], [0.05, -0.84, 0.09], [0.51, 0.81, -2.87]]}, {"site": "O5", "mean": -1.18, "tensor": [[-1.01, -0.07, -0.02], [-0.22, -1.5, -0.18], [-0.14, -0.16, -1.02]]}, {"site": "O6", "mean": -2.2, "tensor": [[-2.56, -0.39, -1.64], [0.26, -0.81, 0.41], [-2.25, -0.41, -3.23]]}, {"site": "O7", "mean": -1.57, "tensor": [[-1.3, 0.46, 0.15], [-0.14, -1.91, -0.27], [0.07, -0.4, -1.51]]}], "infrared_active_frequencies_cm-1": [57, 66, 87, 106, 111, 123, 137, 142, 156, 173, 183, 193, 200, 214, 226, 242, 266, 278, 280, 331, 341, 360, 380, 404, 435, 598, 671, 685, 704, 735, 751, 766, 775, 796, 839, 861, 1642, 1725, 3239, 3305, 3372, 3387], "permittivity_that_each_adds": [0.41, 0.44, 0.55, 0.09, 0.04, 0.67, 0.52, 0.09, 0.31, 0.24, 0.04, 0.27, 0.35, 0.25, 0.05, 0.29, 0.79, 0.3, 0.07, 0.11, 0.12, 0.09, 0.1, 0.02, 0.21, 0.25, 0.07, 0.05, 0.0, 0.01, 0.07, 0.01, 0.01, 0.01, 0.04, 0.04, 0.01, 0.0, 0.01, 0.01, 0.0, 0.03], "other_optical_frequencies_cm-1": [63, 72, 97, 102, 104, 122, 129, 153, 159, 170, 172, 183, 186, 197, 202, 214, 220, 223, 233, 268, 287, 294, 308, 318, 355, 385, 399, 507, 652, 667, 687, 700, 720, 758, 763, 775, 802, 842, 863, 1647, 1727, 3253, 3323, 3376, 3389], "highest_polar_longitudinal_frequency_cm-1": 3445}, "structure": {"cell": {"a": 5.6, "b": 6.142, "c": 11.624, "alpha": 93.19, "beta": 92.28, "gamma": 102.51}, "sites": [["Na", "2i", 0.1022, 0.2777, 0.0498], ["Na", "2i", 0.395, 0.7184, 0.4332], ["H", "2i", 0.0896, 0.3932, 0.8089], ["H", "2i", 0.226, 0.4679, 0.6392], ["H", "2i", 0.3025, 0.5856, 0.8629], ["H", "2i", 0.4483, 0.6578, 0.687], ["Te", "2i", 0.0455, 0.9884, 0.637], ["Te", "2i", 0.4552, 0.9343, 0.1375], ["O", "2i", 0.0338, 0.7405, 0.3232], ["O", "2i", 0.1497, 0.484, 0.8814], ["O", "2i", 0.2293, 0.0513, 0.5025], ["O", "2i", 0.2656, 0.9977, 0.9489], ["O", "2i", 0.3686, 0.5762, 0.6153], ["O", "2i", 0.3804, 0.1053, 0.7181], ["O", "2i", 0.4176, 0.2218, 0.1773]], "relaxed_in": "r²SCAN", "starting_structure": "a measured one from the Crystallography Open Database"}, "ground_state": {"method": "r²SCAN", "program": "dft", "energy_above_hull_meV_per_atom": 0, "magnetic_order": "none"}, "notes_on_the_results": {"notes": ["Of the 7.03 that the ions add to the mean permittivity, 0.79 comes from the vibration at 266 cm⁻¹ (kinetic energy 66% O and 25% Te) and 0.67 from that at 123 cm⁻¹ (64% O and 27% Te). The lowest vibration that adds 0.1 or more is at 57 cm⁻¹ (63% Te, 24% O and 13% Na), and adds 0.41. The polar vibrations' mean frequency, weighted by what each adds and taken over inverse squares, is 124 cm⁻¹.", "The lowest optical vibration's kinetic energy is 63% Te, 24% O and 13% Na, and the highest one's 93% H.", "The structure's symmetry forbids piezoelectricity."], "on_the_method": {"known_error": "In our tests against measurements, in r²SCAN, electronic permittivities of main-group and closed-shell compounds were typically 4% too high (65 crystals), and static ones under 20 were 4% off (85, mostly measured at room temperature), but no tested crystal was molecular or hydrogen-bonded."}}, "run_times": {"this_property": ["r²SCAN DFPT Γ-point phonons, permittivity and Born charges with their ground state (30 atoms, 24 k-points, further k-points of its own for the field's response): 2.0 min on 16 vCPUs (Intel Xeon)."]}}